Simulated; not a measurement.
{"material": "amorphous SiO₂/largely crystalline HfO₂ with an oxide layer of 75% Ba and 25% Yb", "family": "dipole layers between amorphous silica and largely crystalline hafnia", "design": {"dopant": "Yb", "codopant": "Ba", "share": 75}, "added_cations_1e14_per_cm2": {"Ba": 5.44, "Yb": 1.81}, "method": "Learned potentials made this structure. NEP89 quenched the two films, and PET-MAD relaxed them, and then, with every mass set to 25 u, melted the middle of the stack at 5000 K, held it at 3200 K for 4.5 ps, cooled it to 1400 K in 9 ps and then to 100 K, and relaxed it. r²SCAN in VASP at 420 eV (PAW, Γ point, dipole correction) then relaxed it for up to 12 steps, towards 0.12 eV/Å. Atoms tagged 0 stayed where the potentials put them, and those tagged 2 moved as one body. A threshold shift is the vacuum step of a blank, which is the same stack with a layer of HfO₂, less this stack's. The learned potential is poor for open 4f shells, so it melted Lu in place of Yb, and only the DFT relaxation tells the two apart. There Yb is trivalent, with its 4f electrons held in the core, so their levels are left out of the gap. Our DFT code has no PAW file of Eu, Gd or Yb with 4f in the core, so VASP calculated these cells. The undoped ones are our DFT code's.", "check_against_measurements": "This method missed its check: for six elements, differences between mean shifts were 0.32 V off, where 0.25 was allowed and predicting no change gives 0.44. That supports a large change's direction, and not its size. The other quantities are unchecked. No measured shift was compared for Ba. No measured shift was compared for Yb.", "limits": "There is no silicon channel, gate metal or fixed charge, and the layer was put at the interface by hand. The potentials have no explicit long-range electrostatics. PET-MAD's energies favour large dipoles more than r²SCAN's do, so it probably exaggerates differences between layers. The slab's free faces can set its gap. The melt's height is fixed by an assumed volume for each oxide, which the added thickness mostly repeats.", "note": "This is one small glass. Its step scatters from glass to glass by 0.6 to 1.2 V, depending on the layer, so only the mean of many is a prediction. A state's shares are of its weight inside VASP's PAW spheres, and another division would give other shares.", "zero_of_the_shifts": "The blank only adds HfO₂ to HfO₂, which should shift nothing, yet its vacuum step lies 0.26 ± 0.05 V from that of the stack with no layer, for an unknown cause. So the zero of these shifts is unsure by about that much, and those from the blank were mostly more negative than the measured ones.", "threshold_shift_of_all_cells_V": {"mean": -1.179, "standard_error": 0.086, "cells": 127, "mean_from_the_stack_with_no_layer": -0.911}, "r2SCAN": {"vacuum_step_hafnia_less_silica_eV": -1.939, "slab_gap_eV": 3.977, "highest_filled_state_shares": {"Si": 0.01, "O": 0.96, "Hf": 0.01, "Ba": 0.0, "Yb": 0.02}, "lowest_empty_state_shares": {"Si": 0.0, "O": 0.15, "Hf": 0.85, "Ba": 0.0, "Yb": 0.0}, "threshold_shift_V": 0.144, "largest_force_left_eV_per_angstrom": 0.097, "dopants": {"Ba": {"effective_coordination_number": 5.71, "oxygen_bond_angstrom": 2.727, "share_of_its_oxygens_on_Si": 0.54, "share_of_its_oxygens_on_Hf": 0.46}, "Yb": {"effective_coordination_number": 4.81, "oxygen_bond_angstrom": 2.166, "share_of_its_oxygens_on_Si": 0.8, "share_of_its_oxygens_on_Hf": 0.2}}, "Si_O_Si_bridges": 42, "oxygens_on_one_Si": 12, "O_O_bonds": 0}, "structure_from_the_learned_potentials": {"cell_angstrom": [10.5, 10.5, 29.0], "elements": "Si O O Si O O Si O O O O O O O O O O O Si Si O Si O O O O Si Si O O Si O O Si Si O Si O Si Si O O O O Si Si O O O O O O O Si Si O O O Si Si Si O O Si O O O Si O O O Si O O O O Hf O O O O Hf O O O O Hf O O O O O O Hf O Hf O O Hf O O O O Hf Hf Hf Hf Hf O Hf Hf Hf Hf O Hf Hf Hf O Hf O O O O Hf O Hf O O O O O O O O O O Hf O O Hf O Hf O O Ba Yb Ba Ba O Ba O O O Yb O O O Ba Ba O O", "tags": "00100110100011011001000010011011101100100111100001101101110010010111010111121121111211222212122221221222112121112122112211122111221212221122211211111111111111111", "positions_angstrom": [[9.808, 4.388, 5.848], [6.827, 3.411, 7.641], [9.882, 3.751, 10.25], [0.954, 9.727, 6.295], [6.502, 7.398, 5.299], [5.04, 6.724, 9.668], [2.97, 4.48, 8.97], [2.878, 5.903, 8.203], [8.49, 7.695, 9.618], [0.759, 0.532, 5.309], [5.803, 4.938, 5.851], [9.678, 7.114, 7.303], [5.423, 5.508, 12.125], [3.474, 2.022, 11.351], [9.866, 4.404, 7.462], [3.245, 8.433, 9.03], [7.505, 0.716, 11.705], [4.779, 7.23, 7.136], [6.358, 0.833, 6.283], [6.687, 1.331, 13.03], [8.28, 4.0, 5.453], [10.03, 7.358, 5.74], [0.396, 3.266, 5.355], [7.738, 0.859, 7.182], [6.168, 4.353, 9.992], [0.888, 8.255, 5.614], [6.811, 3.658, 6.045], [10.219, 3.238, 11.788], [5.549, 0.272, 13.434], [4.859, 0.7, 6.999], [0.094, 4.542, 8.981], [3.547, 7.941, 11.765], [3.777, 3.8, 13.251], [3.263, 0.778, 7.433], [5.786, 3.247, 8.878], [3.488, 4.843, 10.512], [3.914, 7.117, 8.479], [10.159, 9.804, 7.317], [2.726, 2.636, 12.647], [6.037, 6.415, 6.494], [4.265, 3.652, 8.46], [8.331, 8.311, 13.804], [5.585, 1.798, 9.627], [1.56, 3.762, 8.845], [5.054, 5.378, 10.553], [0.844, 1.93, 6.16], [7.196, 6.24, 7.653], [6.655, 10.052, 5.302], [10.175, 5.834, 5.173], [4.322, 10.116, 10.744], [0.393, 6.014, 9.549], [2.39, 1.992, 6.723], [9.389, 3.843, 13.009], [4.193, 1.149, 10.212], [7.415, 8.677, 5.696], [7.644, 1.7, 14.284], [10.025, 1.61, 11.684], [3.142, 1.018, 9.0], [9.21, 0.554, 7.829], [8.287, 7.394, 8.071], [9.012, 0.511, 11.1], [6.299, 2.237, 5.438], [8.869, 8.301, 5.052], [3.105, 8.951, 10.586], [10.222, 1.77, 7.359], [6.058, 2.786, 12.479], [2.455, 1.628, 13.845], [5.4, 4.144, 13.087], [7.6, 8.695, 7.338], [9.043, 0.441, 9.461], [2.43, 9.941, 6.963], [9.767, 8.702, 13.181], [4.647, 3.352, 18.402], [6.207, 0.134, 20.308], [6.183, 5.404, 20.181], [6.272, 9.057, 23.937], [6.641, 3.942, 18.507], [9.742, 5.391, 20.294], [2.774, 9.06, 23.939], [1.245, 0.545, 18.012], [6.089, 8.485, 16.742], [4.327, 7.536, 16.527], [6.377, 2.58, 20.008], [4.518, 6.654, 21.934], [6.876, 3.315, 16.706], [3.884, 7.134, 14.722], [4.517, 2.656, 23.511], [9.77, 6.618, 23.896], [1.02, 9.379, 22.126], [2.77, 3.805, 23.948], [1.03, 5.651, 18.144], [6.268, 1.364, 23.882], [2.768, 2.833, 19.929], [2.771, 10.494, 22.405], [1.012, 1.408, 21.926], [6.272, 10.495, 22.409], [4.516, 1.404, 21.925], [4.164, 5.932, 17.883], [9.772, 10.498, 22.412], [9.772, 9.062, 23.943], [0.722, 3.124, 18.597], [4.521, 9.377, 22.12], [8.021, 1.408, 21.929], [4.522, 7.91, 23.515], [1.106, 1.536, 19.769], [7.986, 1.26, 19.751], [1.018, 2.656, 23.516], [2.695, 4.218, 18.322], [6.265, 3.805, 23.938], [0.831, 6.801, 19.783], [8.092, 6.711, 19.822], [9.8, 4.445, 18.089], [8.023, 7.911, 23.516], [6.502, 7.919, 19.691], [6.268, 5.245, 22.415], [2.769, 5.246, 22.421], [4.598, 6.672, 19.779], [0.138, 9.478, 14.301], [1.021, 7.912, 23.521], [9.768, 1.366, 23.886], [9.668, 4.02, 16.202], [4.544, 0.488, 18.203], [7.979, 5.554, 18.172], [9.77, 5.248, 22.422], [8.024, 6.656, 21.933], [2.716, 9.749, 18.366], [9.823, 0.583, 20.273], [3.035, 9.067, 16.493], [8.021, 4.13, 22.128], [8.024, 9.379, 22.123], [2.805, 5.71, 20.221], [2.771, 6.617, 23.892], [7.744, 0.03, 18.149], [2.766, 1.363, 23.876], [1.02, 4.132, 22.134], [6.274, 6.615, 23.886], [6.038, 9.523, 18.541], [1.737, 8.415, 19.356], [4.516, 4.128, 22.123], [8.018, 2.659, 23.515], [9.768, 3.807, 23.948], [4.513, 1.782, 19.821], [2.803, 0.31, 20.243], [1.016, 6.659, 21.938], [2.273, 6.037, 12.994], [10.48, 7.879, 10.388], [2.794, 9.574, 13.838], [8.791, 8.842, 16.305], [4.266, 8.385, 18.776], [6.315, 8.502, 12.166], [2.608, 3.452, 16.567], [1.363, 3.444, 12.17], [0.085, 7.457, 12.482], [8.065, 3.687, 14.805], [1.572, 9.346, 10.722], [9.588, 7.754, 19.151], [8.544, 2.993, 18.872], [4.786, 2.227, 15.871], [0.725, 1.973, 15.806], [6.118, 4.521, 14.437], [9.436, 9.543, 11.707]]}, "structure_after_r2SCAN": {"cell_angstrom": [10.5, 10.5, 29.0], "elements": "Si O O Si O O Si O O O O O O O O O O O Si Si O Si O O O O Si Si O O Si O O Si Si O Si O Si Si O O O O Si Si O O O O O O O Si Si O O O Si Si Si O O Si O O O Si O O O Si O O O O Hf O O O O Hf O O O O Hf O O O O O O Hf O Hf O O Hf O O O O Hf Hf Hf Hf Hf O Hf Hf Hf Hf O Hf Hf Hf O Hf O O O O Hf O Hf O O O O O O O O O O Hf O O Hf O Hf O O Ba Yb Ba Ba O Ba O O O Yb O O O Ba Ba O O", "tags": "00100110100011011001000010011011101100100111100001101101110010010111010111121121111211222212122221221222112121112122112211122111221212221122211211111111111111111", "positions_angstrom": [[9.808, 4.388, 5.848], [6.827, 3.411, 7.641], [9.873, 3.709, 10.19], [0.954, 9.727, 6.295], [6.502, 7.398, 5.299], [5.032, 6.729, 9.652], [2.965, 4.476, 8.962], [2.878, 5.903, 8.203], [8.512, 7.675, 9.611], [0.759, 0.532, 5.309], [5.803, 4.938, 5.851], [9.678, 7.114, 7.303], [5.409, 5.564, 12.091], [3.56, 2.065, 11.303], [9.866, 4.404, 7.462], [3.239, 8.457, 8.969], [7.48, 0.796, 11.638], [4.779, 7.23, 7.136], [6.358, 0.833, 6.283], [6.74, 1.384, 12.997], [8.28, 4.0, 5.453], [10.03, 7.358, 5.74], [0.396, 3.266, 5.355], [7.738, 0.859, 7.182], [6.157, 4.339, 10.0], [0.888, 8.255, 5.614], [6.811, 3.658, 6.045], [10.236, 3.214, 11.713], [5.55, 0.406, 13.445], [4.859, 0.7, 6.999], [0.094, 4.541, 8.964], [3.393, 7.891, 11.65], [3.782, 3.83, 13.201], [3.263, 0.778, 7.433], [5.788, 3.238, 8.873], [3.483, 4.845, 10.504], [3.914, 7.117, 8.479], [10.159, 9.804, 7.317], [2.76, 2.662, 12.561], [6.037, 6.415, 6.494], [4.265, 3.652, 8.46], [8.309, 8.251, 13.783], [5.611, 1.772, 9.594], [1.557, 3.759, 8.825], [5.048, 5.387, 10.528], [0.844, 1.93, 6.16], [7.196, 6.24, 7.653], [6.655, 10.052, 5.302], [10.175, 5.834, 5.173], [4.283, 10.101, 10.768], [0.394, 6.001, 9.579], [2.39, 1.992, 6.723], [9.431, 3.876, 12.918], [4.228, 1.125, 10.192], [7.415, 8.677, 5.696], [7.789, 1.709, 14.184], [10.035, 1.587, 11.659], [3.153, 1.006, 9.0], [9.21, 0.554, 7.829], [8.287, 7.394, 8.071], [8.979, 0.517, 11.074], [6.299, 2.237, 5.438], [8.869, 8.301, 5.052], [3.053, 8.972, 10.508], [10.222, 1.77, 7.359], [6.147, 2.9, 12.55], [2.475, 1.636, 13.742], [5.391, 4.24, 13.082], [7.6, 8.695, 7.338], [9.036, 0.427, 9.447], [2.43, 9.941, 6.963], [9.694, 8.739, 13.137], [4.629, 3.471, 18.117], [6.205, 0.241, 19.986], [6.201, 5.525, 19.873], [6.277, 9.192, 23.589], [6.628, 4.024, 18.198], [9.751, 5.51, 19.963], [2.779, 9.194, 23.591], [1.276, 0.641, 17.691], [6.084, 8.62, 16.456], [4.371, 7.641, 16.235], [6.363, 2.67, 19.682], [4.524, 6.789, 21.587], [6.883, 3.247, 16.487], [4.09, 7.309, 14.39], [4.522, 2.791, 23.163], [9.776, 6.753, 23.548], [1.026, 9.513, 21.778], [2.776, 3.939, 23.601], [1.034, 5.739, 17.824], [6.273, 1.498, 23.534], [2.756, 2.915, 19.607], [2.776, 10.628, 22.058], [1.018, 1.543, 21.578], [6.278, 10.629, 22.061], [4.522, 1.538, 21.577], [4.194, 6.042, 17.575], [9.777, 10.633, 22.064], [9.777, 9.196, 23.596], [0.71, 3.216, 18.313], [4.527, 9.511, 21.772], [8.026, 1.542, 21.582], [4.528, 8.045, 23.168], [1.109, 1.622, 19.44], [7.985, 1.382, 19.438], [1.023, 2.791, 23.168], [2.684, 4.3, 18.013], [6.271, 3.94, 23.591], [0.845, 6.889, 19.448], [8.084, 6.792, 19.485], [9.802, 4.533, 17.82], [8.029, 8.045, 23.168], [6.536, 8.015, 19.318], [6.274, 5.379, 22.067], [2.774, 5.38, 22.073], [4.613, 6.775, 19.447], [0.014, 9.61, 14.237], [1.026, 8.047, 23.173], [9.774, 1.5, 23.538], [9.672, 4.11, 15.95], [4.531, 0.583, 17.884], [7.969, 5.628, 17.848], [9.776, 5.383, 22.074], [8.029, 6.791, 21.586], [2.726, 9.834, 18.059], [9.822, 0.692, 19.94], [2.996, 9.085, 16.213], [8.027, 4.265, 21.781], [8.03, 9.514, 21.776], [2.809, 5.825, 19.892], [2.776, 6.752, 23.544], [7.727, 0.162, 17.855], [2.772, 1.498, 23.529], [1.025, 4.266, 21.786], [6.279, 6.749, 23.538], [6.035, 9.648, 18.238], [1.71, 8.511, 19.01], [4.521, 4.262, 21.776], [8.024, 2.793, 23.168], [9.773, 3.942, 23.6], [4.502, 1.89, 19.494], [2.806, 0.405, 19.919], [1.022, 6.794, 21.59], [2.203, 6.015, 12.902], [10.474, 7.908, 10.35], [2.54, 9.594, 13.614], [8.874, 8.905, 16.242], [4.276, 8.504, 18.508], [6.029, 8.401, 12.558], [2.565, 3.537, 16.283], [1.386, 3.429, 12.068], [0.129, 7.555, 12.485], [8.024, 3.748, 14.638], [1.535, 9.435, 10.639], [9.587, 7.818, 18.798], [8.549, 3.117, 18.621], [4.717, 2.202, 15.626], [0.607, 2.014, 15.51], [6.076, 4.69, 14.428], [9.375, 9.547, 11.678]]}, "run_times": ["melt and quench of 2 cells with the learned potential PET-MAD, 64 runs (161 atoms): 2,278 to 5,481 s each on 4 vCPUs (AMD EPYC, Intel Xeon).", "r²SCAN relaxation in VASP, 127 runs (161 atoms): 1,347 to 9,140 s each on 16 vCPUs (AMD EPYC, Intel Xeon).", "HSE06 single point in VASP, 4 runs (161 atoms): 1,898 to 2,344 s each on 16 vCPUs (AMD EPYC)."]}